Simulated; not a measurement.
{"formula": "Cu2MgSiSe3S", "space_group": "Cm", "property": "infrared spectrum", "method": {"name": "r²SCAN, from the harmonic vibrations at Γ and the Born charges", "program": "dft", "known_error": "In our tests of r²SCAN on 200 measured infrared and Raman lines of 41 crystals, half of the frequencies were within 1.6% and nine in ten within 7%, soft ones worst, but no intensity was compared with a measurement."}, "notes": ["By symmetry, the optical modes are 12A′ + 9A″, seen in both Raman and infrared spectra.", "Only a few kinds of bond are examined in naming a mode's motion, so it may also stretch others.", "The lines are at their harmonic, transverse frequencies. Stability away from Γ wasn't calculated. Intensities are areas, averaged over directions and for a mole of the formula as it's written. A relative one has the largest as 100. Brackets give the direction of the field that is absorbed. Only the main shares of the kinetic energy are given.", "The remaining notes are on the crystal's structure and ground state.", "r²SCAN puts Cu's and Ag's filled d levels too high, so such a compound's gap is typically 0.6 to 1.1 eV too narrow, and can close."], "caution": "Some of these results are doubtful; see the notes after them.", "values": {"infrared_active_lines": 21, "strongest_line_cm-1": 462, "its_intensity_km_per_mol": 517, "total_intensity_km_per_mol": 2058, "highest_polar_longitudinal_frequency_cm-1": 487, "lines": [{"frequency_cm-1": 65, "symmetry": "A″ (∥ b)", "relative_intensity": 0, "raman_active": true, "kinetic_energy": "Se 49%, Cu 38%"}, {"frequency_cm-1": 71, "symmetry": "A′ (⊥ b)", "relative_intensity": 0, "raman_active": true, "kinetic_energy": "Se 42%, Cu 28%, Mg 15%"}, {"frequency_cm-1": 73, "symmetry": "A″ (∥ b)", "relative_intensity": 0, "raman_active": true, "kinetic_energy": "Cu 79%, Se 17%"}, {"frequency_cm-1": 103, "symmetry": "A″ (∥ b)", "relative_intensity": 0, "raman_active": true, "kinetic_energy": "Cu 65%, Se 28%"}, {"frequency_cm-1": 105, "symmetry": "A′ (⊥ b)", "relative_intensity": 0, "raman_active": true, "kinetic_energy": "Cu 73%, Se 15%"}, {"frequency_cm-1": 126, "symmetry": "A′ (⊥ b)", "relative_intensity": 0, "raman_active": true, "kinetic_energy": "Se 43%, Mg 31%"}, {"frequency_cm-1": 146, "symmetry": "A′ (⊥ b)", "relative_intensity": 8, "raman_active": true, "kinetic_energy": "Cu 57%, Se 36%"}, {"frequency_cm-1": 170, "symmetry": "A″ (∥ b)", "relative_intensity": 3, "raman_active": true, "kinetic_energy": "Se 55%, Cu 40%"}, {"frequency_cm-1": 179, "symmetry": "A′ (⊥ b)", "relative_intensity": 4, "raman_active": true, "kinetic_energy": "Se 56%, Cu 40%"}, {"frequency_cm-1": 182, "symmetry": "A″ (∥ b)", "relative_intensity": 0, "raman_active": true, "kinetic_energy": "Se 83%"}, {"frequency_cm-1": 190, "symmetry": "A′ (⊥ b)", "relative_intensity": 9, "raman_active": true, "kinetic_energy": "Se 69%, Cu 22%"}, {"frequency_cm-1": 197, "symmetry": "A″ (∥ b)", "relative_intensity": 4, "raman_active": true, "kinetic_energy": "Se 75%, Cu 24%"}, {"frequency_cm-1": 217, "symmetry": "A′ (⊥ b)", "relative_intensity": 2, "raman_active": true, "kinetic_energy": "Se 53%, S 23%, Mg 17%"}, {"frequency_cm-1": 264, "symmetry": "A′ (⊥ b)", "relative_intensity": 2, "raman_active": true, "kinetic_energy": "S 38%, Se 31%"}, {"frequency_cm-1": 271, "symmetry": "A″ (∥ b)", "relative_intensity": 62, "raman_active": true, "kinetic_energy": "Mg 78%, Se 19%"}, {"frequency_cm-1": 271, "symmetry": "A′ (⊥ b)", "relative_intensity": 35, "raman_active": true, "kinetic_energy": "Mg 58%, Se 30%"}, {"frequency_cm-1": 288, "symmetry": "A″ (∥ b)", "relative_intensity": 1, "raman_active": true, "kinetic_energy": "S 81%", "motion": "stretches Cu–S"}, {"frequency_cm-1": 324, "symmetry": "A′ (⊥ b)", "relative_intensity": 31, "raman_active": true, "kinetic_energy": "Mg 46%, S 46%"}, {"frequency_cm-1": 394, "symmetry": "A″ (∥ b)", "relative_intensity": 50, "raman_active": true, "kinetic_energy": "Si 83%, Se 15%"}, {"frequency_cm-1": 404, "symmetry": "A′ (⊥ b)", "relative_intensity": 87, "raman_active": true, "kinetic_energy": "Si 80%"}, {"frequency_cm-1": 462, "symmetry": "A′ (⊥ b)", "relative_intensity": 100, "raman_active": true, "kinetic_energy": "Si 61%, S 37%", "motion": "stretches Si–S"}]}, "structure": {"cell": {"a": 7.922, "b": 7.937, "c": 6.629, "beta": 126.18}, "sites": [["Cu", "4b", 0, 0.2359, 0], ["Mg", "2a", 0.4812, 0, 0.4739], ["Si", "2a", 0.9988, 0, 0.4828], ["Se", "2a", 0.6395, 0, 0.2252], ["Se", "4b", 0.1235, 0.2298, 0.7423], ["S", "2a", 0.0955, 0, 0.2384]], "relaxed_in": "r²SCAN", "starting_structure": "a calculated one from the Open Quantum Materials Database"}, "ground_state": {"method": "r²SCAN", "program": "dft", "energy_above_hull_meV_per_atom": 20, "magnetic_order": "none"}, "notes_on_the_results": {"notes": ["The second strongest line, at 404 cm⁻¹, is 87% as strong as the strongest, so a small error could make them change places.", "The Born charges, as means over directions and each element's atoms, are 0.77 for Cu, 2.16 for Mg, 2.76 for Si, −1.57 for Se and −1.76 for S. A line's dipole needn't follow from the mean Born charges, since their principal values run from −2.25 to −1.06 for Se and from −2.55 to −1.13 for S."]}, "run_times": {"this_property": ["r²SCAN DFPT Γ-point phonons, permittivity and Born charges with their ground state (8 atoms, 128 k-points, further k-points of its own for the field's response): 67 s on 16 vCPUs (AMD EPYC)."]}}